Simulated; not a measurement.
{"formula": "SeO2", "space_group": "P4_2/mbc", "property": "dielectric response", "method": {"name": "r²SCAN perturbation theory for the field, and r²SCAN+rVV10 finite displacements for the vibrations, at 0 K", "program": "dft", "known_error": "In our tests against measurements, in r²SCAN, electronic permittivities of main-group and closed-shell compounds were typically 4% too high (65 crystals), and static ones under 20 were 4% off (85, mostly measured at room temperature)."}, "notes": ["The indices and the reflectance, at normal incidence, hold well below the gap and above the vibrations, and the polarisability is by Clausius and Mossotti's relation. A single permittivity is a mean over directions, and the single index and the reflectance follow from the mean electronic permittivity. The principal indices are listed lowest first, and the birefringence is their spread.", "Tensors have x along a and y in the plane of a and b, and a Born tensor is that of the atom at its site's listed position, with a row for each direction of the field. An element's sites are numbered in the structure's order.", "The listed frequencies are harmonic, at Γ and transverse, with each degenerate set given once. Stability away from Γ wasn't calculated.", "The remaining notes are on the crystal's structure and ground state.", "The gap in r²SCAN+rVV10 is typically 20 to 30% too narrow, by our tests."], "values": {"static_permittivity": 9.89, "electronic_permittivity": 3.92, "ionic_permittivity": 5.97, "refractive_index": 1.98, "principal_refractive_indices": [1.902, 1.902, 2.128], "birefringence": 0.226, "reflectance_below_the_gap": 0.108, "electronic_polarisability_Å3_per_formula_unit": 5.12, "static_permittivity_tensor": [[6.22, 0, 0], [0, 6.22, 0], [0, 0, 17.2]], "electronic_permittivity_tensor": [[3.62, 0, 0], [0, 3.62, 0], [0, 0, 4.53]], "born_charges_e": [{"site": "Se", "mean": 3.62, "tensor": [[3.31, 1.62, 0], [0.46, 3.15, 0], [0, 0, 4.4]]}, {"site": "O1", "mean": -1.84, "tensor": [[-1.27, 0.52, 0.95], [0.52, -1.27, -0.95], [1.18, -1.18, -2.98]]}, {"site": "O2", "mean": -1.78, "tensor": [[-2.95, -0.17, 0], [-0.63, -0.97, 0], [0, 0, -1.43]]}], "infrared_active_frequencies_cm-1": [95, 136, 139, 177, 268, 270, 287, 342, 504, 599, 704, 892, 937], "permittivity_that_each_adds": [0.01, 0.05, 1.01, 0.05, 0.05, 2.35, 0.76, 0.04, 0.88, 0.18, 0.45, 0.15, 0.01], "other_optical_frequencies_cm-1": [49, 52, 58, 62, 101, 108, 118, 120, 135, 168, 193, 194, 197, 209, 212, 248, 257, 262, 280, 291, 291, 294, 312, 337, 357, 357, 495, 500, 521, 526, 532, 603, 621, 690, 752, 874, 901, 903, 937], "highest_polar_longitudinal_frequency_cm-1": 945}, "measured": ["Measured: refractive index 1.76 (at 589 nm).", "Measured: size of the birefringence 0.03 (at 589 nm)."], "structure": {"cell": {"a": 8.283, "c": 5.065}, "sites": [["Se", "8h", 0.1352, 0.207, 0], ["O", "8g", 0.3622, 0.8622, 0.25], ["O", "8h", 0.0586, 0.8278, 0]], "relaxed_in": "r²SCAN+rVV10", "starting_structure": "a measured one from the Crystallography Open Database"}, "ground_state": {"method": "r²SCAN+rVV10", "program": "dft", "energy_above_hull_meV_per_atom": 0, "magnetic_order": "none"}, "notes_on_the_results": {"notes": ["Of the 5.97 that the ions add to the mean permittivity, 2.35 comes from the vibration at 270 cm⁻¹ (kinetic energy 75% O and 25% Se), 1.01 from that at 139 cm⁻¹ (100% O) and 0.88 from that at 504 cm⁻¹ (97% O). The polar vibrations' mean frequency, weighted by what each adds and taken over inverse squares, is 242 cm⁻¹.", "The lowest optical vibration's kinetic energy is 75% Se and 25% O, and the highest one's 85% O and 15% Se.", "The structure's symmetry forbids piezoelectricity."]}, "run_times": {"this_property": ["r²SCAN+rVV10 finite-difference Γ-point phonons with their ground state (24 atoms, 24 k-points): 2.8 min on 16 vCPUs (AMD EPYC).", "r²SCAN DFPT permittivity and Born charges with their ground state (24 atoms, 24 k-points, 96-point k-mesh for the field's response in a reduced basis): 64 s on 16 vCPUs (AMD EPYC).", "Together these used 61 vCPU-minutes."]}}